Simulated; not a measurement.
{"material": "amorphous B₁O₁.₀₉N₀.₂₇ on 4H-SiC", "family": "amorphous insulators on GaN and silicon carbide", "design": {"channel": "4H-SiC", "host": "B", "guest": null, "share": 0.1, "nitrogen": 0.2}, "what": "one cell of amorphous B₁O₁.₀₉N₀.₂₇", "formula": "B58N16O63", "method": "Quenched from the melt with the learned potential PET-MAD, which also gave the vibrations, and relaxed with its cell in r²SCAN (our DFT code). The gap with vibrations is from one snapshot, so its difference from the gap at rest is noisy. A gap is at Γ. It passes over one filled level for every 20 anions, and up to as many empty ones that are spread over fewer than ten atoms. The optical permittivity is from r²SCAN in VASP.", "check_against_measurements": {"summary": "Barriers for holes were compared with 18 photoemission values from three groups, mostly of simple oxides on GaN. A change of insulator within one group's values was 0.63 eV off, against 1.03 eV for predicting no change, but among the metal oxides alone it was hardly better than predicting no change. Barriers for electrons failed the same check (1.6 eV off, no better than no change), and oxynitrides, the interface's own dipole and the other properties are unchecked.", "properties": {"barrier for holes": {"bar": "missed, with an error in a change of 0.63 eV, where 0.5 was allowed and predicting no change gives 1.03", "least_change_taken_as_resolved": "0.65 eV"}}, "failed": {"barrier for electrons": "an error in a change of 1.63 eV, against a bar of 0.50 and 1.60 for predicting no change"}}, "known_limit": "Against 12 measured cases on GaN and SiC, ten of this method's conduction edges were within about 0.8 eV, as often high as low. MgO's was about 3 eV too low, and that of an oxide of Al and Ti 1.5 eV too high. So a change in the barrier for electrons between insulators was no better than predicting none.", "caveats": ["By our own rule, a cell is partly crystallised if its cations' strongest Bragg peak is over half a perfect crystal's. Glassy ones have 0.15 to 0.4 of it, and some lie between.", "The hybrid's gaps of these glasses can miss those of real films by about 2 eV either way. Silica's is 9.9 eV against a measured 8.9 (Afanas'ev and Stesmans, 2000), and MgO's barriers on GaN are 2.3 eV for holes and 0.1 for electrons, against a measured 1.2 and 2.8 (Supardan and colleagues, 2019)."], "quench_ps": 13.8, "partly_crystallised": false, "density_g_cm3": 1.688, "optical_permittivity_zz": 2.236, "gap_ev": {"r2scan": 4.611, "hse06": 5.593, "dielectric_dependent_pbe0": 8.406, "dielectric_dependent_pbe0_with_vibrations": 8.178}, "cations": {"B": {"anions_around": 2.983, "median_bond_angstrom": 1.379}}, "largest_force_left_ev_angstrom": 0.121, "structure_from_learned_potential": {"lattice_angstrom": [[12.204, 0.0, 0.0], [0.0, 12.204, 0.0], [0.0, 0.0, 12.204]], "sites_fractional": [["O", 0.4459, 0.0288, 0.6778], ["B", 0.7523, 0.7615, 0.831], ["O", 0.0229, 0.757, 0.1297], ["O", 0.0945, 0.7796, 0.5917], ["B", 0.5958, 0.8479, 0.8993], ["B", 0.0998, 0.6931, 0.6648], ["B", 0.5735, 0.1212, 0.0562], ["B", 0.6149, 0.0239, 0.2289], ["B", 0.5011, 0.02, 0.9044], ["O", 0.858, 0.8592, 0.2999], ["N", 0.2017, 0.8858, 0.4596], ["O", 0.7701, 0.4546, 0.3336], ["O", 0.7089, 0.9695, 0.2489], ["B", 0.4424, 0.7077, 0.1682], ["O", 0.2067, 0.1676, 0.2848], ["O", 0.5493, 0.7743, 0.966], ["N", 0.4527, 0.1169, 0.8519], ["O", 0.317, 0.3952, 0.4505], ["B", 0.0029, 0.4854, 0.4722], ["O", 0.8634, 0.7528, 0.8321], ["O", 0.8596, 0.0541, 0.9744], ["B", 0.8712, 0.03, 0.8696], ["B", 0.6775, 0.6601, 0.672], ["O", 0.5249, 0.0301, 0.0148], ["B", 0.0311, 0.6196, 0.327], ["O", 0.5305, 0.9294, 0.8519], ["O", 0.7055, 0.6241, 0.2703], ["O", 0.3238, 0.1759, 0.7054], ["O", 0.2116, 0.2971, 0.8076], ["B", 0.2076, 0.4176, 0.2038], ["O", 0.7067, 0.8518, 0.8836], ["O", 0.9479, 0.0334, 0.1475], ["B", 0.8605, 0.1852, 0.5324], ["B", 0.6699, 0.2931, 0.9722], ["O", 0.0634, 0.554, 0.4113], ["B", 0.9215, 0.3638, 0.8142], ["B", 0.7463, 0.5638, 0.3559], ["O", 0.5544, 0.7007, 0.178], ["B", 0.5971, 0.6453, 0.2651], ["O", 0.0461, 0.8197, 0.3509], ["O", 0.0181, 0.6817, 0.7392], ["O", 0.1082, 0.376, 0.9513], ["B", 0.0901, 0.6678, 0.1417], ["O", 0.6694, 0.3402, 0.6502], ["O", 0.4421, 0.4922, 0.5639], ["B", 0.417, 0.6246, 0.3392], ["O", 0.2712, 0.2107, 0.4614], ["O", 0.7547, 0.6077, 0.4567], ["B", 0.2883, 0.605, 0.6872], ["B", 0.123, 0.231, 0.2554], ["N", 0.8908, 0.0179, 0.7689], ["N", 0.9555, 0.3774, 0.0988], ["O", 0.2738, 0.8292, 0.6389], ["O", 0.5151, 0.9952, 0.2706], ["N", 0.6699, 0.353, 0.854], ["B", 0.7057, 0.3648, 0.3485], ["O", 0.1497, 0.6298, 0.0552], ["B", 0.1369, 0.6766, 0.9509], ["O", 0.823, 0.1225, 0.6169], ["B", 0.9278, 0.137, 0.1861], ["O", 0.3249, 0.5155, 0.965], ["B", 0.3757, 0.7782, 0.6286], ["O", 0.5792, 0.6004, 0.6436], ["B", 0.0053, 0.3911, 0.9906], ["B", 0.691, 0.8066, 0.5107], ["O", 0.3134, 0.5379, 0.7733], ["B", 0.403, 0.1081, 0.7407], ["N", 0.0122, 0.2111, 0.2194], ["O", 0.6195, 0.1155, 0.156], ["B", 0.2795, 0.3103, 0.5117], ["O", 0.6913, 0.2962, 0.2605], ["N", 0.3814, 0.6632, 0.6364], ["O", 0.969, 0.9982, 0.5842], ["B", 0.7509, 0.8927, 0.3252], ["B", 0.5625, 0.3572, 0.8325], ["O", 0.5281, 0.6027, 0.3445], ["N", 0.5758, 0.2204, 0.9836], ["B", 0.1903, 0.8305, 0.5635], ["B", 0.1173, 0.3438, 0.8409], ["N", 0.8261, 0.2973, 0.524], ["B", 0.9119, 0.987, 0.0533], ["N", 0.6971, 0.8601, 0.4195], ["B", 0.7312, 0.3464, 0.7448], ["O", 0.0262, 0.3491, 0.775], ["B", 0.0158, 0.3237, 0.1823], ["O", 0.8399, 0.3452, 0.7409], ["B", 0.475, 0.5901, 0.6168], ["B", 0.8937, 0.0418, 0.6575], ["B", 0.7126, 0.33, 0.543], ["N", 0.1237, 0.3516, 0.2313], ["O", 0.6815, 0.6901, 0.7852], ["O", 0.4613, 0.8483, 0.6108], ["N", 0.9056, 0.3924, 0.9259], ["B", 0.4158, 0.0328, 0.3038], ["O", 0.8244, 0.1781, 0.1864], ["O", 0.0988, 0.6139, 0.2379], ["O", 0.0495, 0.0043, 0.4051], ["O", 0.6846, 0.7658, 0.6063], ["O", 0.9299, 0.884, 0.0192], ["O", 0.6524, 0.3476, 0.45], ["B", 0.7498, 0.2581, 0.1724], ["B", 0.3713, 0.4895, 0.4786], ["O", 0.2456, 0.3271, 0.6177], ["B", 0.8094, 0.5675, 0.5482], ["B", 0.9089, 0.3784, 0.5173], ["O", 0.9324, 0.6754, 0.324], ["B", 0.424, 0.9544, 0.5977], ["B", 0.4926, 0.2139, 0.8966], ["O", 0.3312, 0.9587, 0.3222], ["B", 0.9707, 0.727, 0.8298], ["O", 0.0166, 0.3705, 0.4761], ["B", 0.8559, 0.3581, 0.0298], ["N", 0.9021, 0.4953, 0.5327], ["O", 0.7735, 0.5919, 0.6478], ["N", 0.0347, 0.7371, 0.9313], ["O", 0.2169, 0.6654, 0.8791], ["O", 0.3484, 0.5775, 0.4116], ["O", 0.3942, 0.1416, 0.3233], ["O", 0.466, 0.3182, 0.8412], ["N", 0.2942, 0.4691, 0.1674], ["O", 0.3765, 0.6904, 0.2577], ["B", 0.451, 0.7208, 0.9691], ["B", 0.0972, 0.9025, 0.4022], ["B", 0.3004, 0.5038, 0.064], ["O", 0.1815, 0.6172, 0.6542], ["B", 0.9851, 0.0471, 0.4839], ["B", 0.2593, 0.2672, 0.71], ["O", 0.3716, 0.986, 0.5052], ["B", 0.994, 0.793, 0.0269], ["O", 0.9361, 0.1456, 0.4604], ["N", 0.7507, 0.3104, 0.0559], ["O", 0.3947, 0.7191, 0.0684], ["O", 0.4127, 0.6686, 0.8811], ["B", 0.3173, 0.5995, 0.8735], ["B", 0.2929, 0.1768, 0.3574], ["B", 0.3018, 0.9406, 0.4293], ["B", 0.9396, 0.7888, 0.3227]]}, "structure_after_r2scan": {"lattice_angstrom": [[12.077, 0.246, 0.736], [0.246, 13.31, -0.296], [0.736, -0.296, 11.431]], "sites_fractional": [["O", 0.4839, 0.9911, 0.6926], ["B", 0.7005, 0.7398, 0.8314], ["O", 0.9911, 0.7647, 0.1562], ["O", 0.0956, 0.8282, 0.6084], ["B", 0.5106, 0.8273, 0.898], ["B", 0.0777, 0.7446, 0.6745], ["B", 0.6092, 0.1204, 0.0579], ["B", 0.654, 0.0405, 0.2378], ["B", 0.5025, 0.0156, 0.9381], ["O", 0.8923, 0.9243, 0.3474], ["N", 0.23, 0.91, 0.4719], ["O", 0.6928, 0.4414, 0.2811], ["O", 0.7491, 0.0008, 0.2669], ["B", 0.379, 0.6912, 0.1552], ["O", 0.2402, 0.1625, 0.2622], ["O", 0.4391, 0.7512, 0.8918], ["N", 0.4884, 0.0984, 0.8624], ["O", 0.3398, 0.3824, 0.4493], ["B", 0.9964, 0.524, 0.4689], ["O", 0.8054, 0.7462, 0.8661], ["O", 0.8518, 0.0382, 0.9938], ["B", 0.8493, 0.0383, 0.8806], ["B", 0.6691, 0.6541, 0.6368], ["O", 0.5548, 0.0356, 0.0369], ["B", 0.0106, 0.6768, 0.3883], ["O", 0.4631, 0.9236, 0.9204], ["O", 0.6555, 0.5974, 0.2023], ["O", 0.3781, 0.1461, 0.7007], ["O", 0.2529, 0.26, 0.8228], ["B", 0.2025, 0.3949, 0.205], ["O", 0.6238, 0.8155, 0.881], ["O", 0.9817, 0.0256, 0.1321], ["B", 0.9074, 0.228, 0.5437], ["B", 0.7062, 0.2714, 0.9727], ["O", 0.0344, 0.6173, 0.4784], ["B", 0.9716, 0.3677, 0.8231], ["B", 0.6928, 0.5449, 0.2926], ["O", 0.493, 0.6705, 0.1329], ["B", 0.5444, 0.618, 0.2125], ["O", 0.0781, 0.8643, 0.3613], ["O", 0.9739, 0.739, 0.7366], ["O", 0.134, 0.3442, 0.9753], ["B", 0.0423, 0.6732, 0.1715], ["O", 0.7115, 0.3549, 0.6755], ["O", 0.4383, 0.5053, 0.5476], ["B", 0.3676, 0.6019, 0.3293], ["O", 0.29, 0.2152, 0.4488], ["O", 0.7276, 0.5963, 0.3838], ["B", 0.2636, 0.6323, 0.6746], ["B", 0.146, 0.2133, 0.2494], ["N", 0.8458, 0.0501, 0.7721], ["N", 0.9619, 0.3505, 0.1297], ["O", 0.2795, 0.8421, 0.6539], ["O", 0.5537, 0.0045, 0.2744], ["N", 0.721, 0.325, 0.8614], ["B", 0.6944, 0.3587, 0.3448], ["O", 0.0765, 0.6091, 0.0771], ["B", 0.0545, 0.6299, 0.9637], ["O", 0.8456, 0.1776, 0.6297], ["B", 0.9576, 0.1217, 0.1811], ["O", 0.2884, 0.5078, 0.9392], ["B", 0.3748, 0.7794, 0.6255], ["O", 0.5658, 0.6196, 0.6056], ["B", 0.0251, 0.3668, 0.0166], ["B", 0.7, 0.8161, 0.5055], ["O", 0.2753, 0.55, 0.7401], ["B", 0.4458, 0.0797, 0.7484], ["N", 0.0392, 0.1884, 0.2177], ["O", 0.6613, 0.1245, 0.1595], ["B", 0.3176, 0.2994, 0.5105], ["O", 0.7111, 0.2662, 0.2913], ["N", 0.3661, 0.6736, 0.6186], ["O", 0.9732, 0.0375, 0.5886], ["B", 0.7764, 0.932, 0.3516], ["B", 0.649, 0.3052, 0.7744], ["O", 0.4811, 0.5806, 0.308], ["N", 0.6185, 0.1986, 0.9741], ["B", 0.202, 0.8582, 0.5787], ["B", 0.158, 0.3169, 0.8556], ["N", 0.8627, 0.3226, 0.5125], ["B", 0.9182, 0.9778, 0.0593], ["N", 0.7005, 0.8852, 0.4284], ["B", 0.7932, 0.3616, 0.7671], ["O", 0.0796, 0.3375, 0.7814], ["B", 0.0266, 0.2947, 0.2009], ["O", 0.8981, 0.3837, 0.7408], ["B", 0.4619, 0.6015, 0.5927], ["B", 0.8878, 0.0855, 0.6641], ["B", 0.7458, 0.3474, 0.5454], ["N", 0.1315, 0.3255, 0.2456], ["O", 0.6723, 0.6642, 0.7613], ["O", 0.4715, 0.8294, 0.605], ["N", 0.9354, 0.3762, 0.9456], ["B", 0.4484, 0.0445, 0.2972], ["O", 0.8544, 0.1631, 0.1904], ["O", 0.0586, 0.6422, 0.2792], ["O", 0.1005, 0.0364, 0.4136], ["O", 0.6954, 0.7551, 0.5871], ["O", 0.9177, 0.8794, 0.0311], ["O", 0.6734, 0.3667, 0.4707], ["B", 0.7621, 0.2232, 0.1815], ["B", 0.3636, 0.4808, 0.4749], ["O", 0.3148, 0.2998, 0.6294], ["B", 0.7876, 0.5604, 0.4696], ["B", 0.9276, 0.4058, 0.4764], ["O", 0.9357, 0.757, 0.4062], ["B", 0.4542, 0.932, 0.6021], ["B", 0.5538, 0.1828, 0.8758], ["O", 0.3595, 0.9842, 0.3251], ["B", 0.9179, 0.7307, 0.8455], ["O", 0.0377, 0.4283, 0.4934], ["B", 0.8735, 0.3356, 0.0512], ["N", 0.8888, 0.4979, 0.4324], ["O", 0.7603, 0.583, 0.584], ["N", 0.9755, 0.7119, 0.9508], ["O", 0.1103, 0.5696, 0.8765], ["O", 0.3087, 0.5511, 0.4135], ["O", 0.4268, 0.1459, 0.2969], ["O", 0.5624, 0.2478, 0.7803], ["N", 0.2715, 0.4573, 0.1545], ["O", 0.3206, 0.6698, 0.2619], ["B", 0.3415, 0.7194, 0.9487], ["B", 0.1344, 0.936, 0.4114], ["B", 0.2744, 0.4851, 0.0444], ["O", 0.158, 0.6716, 0.6725], ["B", 0.0269, 0.0857, 0.4957], ["B", 0.3156, 0.2343, 0.7162], ["O", 0.4117, 0.9752, 0.5119], ["B", 0.9602, 0.7849, 0.0477], ["O", 0.0046, 0.1871, 0.4849], ["N", 0.7726, 0.2823, 0.0676], ["O", 0.3209, 0.7256, 0.0713], ["O", 0.2613, 0.6809, 0.8905], ["B", 0.2298, 0.5793, 0.8572], ["B", 0.3183, 0.1774, 0.3369], ["B", 0.3348, 0.9537, 0.4379], ["B", 0.9647, 0.8502, 0.3689]]}, "run_times": ["r²SCAN and HSE06 on the channel's crystal in our DFT code (8 atoms): 8 s on 16 vCPUs (Intel Xeon).", "melt, quench and vibrations of the glass with PET-MAD, 6 runs (137 atoms): 1,628 to 3,449 s each on 4 vCPUs (AMD EPYC, Intel Xeon).", "r²SCAN relaxation of the glass in our DFT code, 6 runs (137 atoms): 357 to 791 s each on 16 vCPUs (AMD EPYC, Intel Xeon).", "levels of the glass in our DFT code, once with HSE06 and twice with dielectric-dependent PBE0, 6 runs (137 atoms): 206 to 301 s each on 16 vCPUs (AMD EPYC).", "melt and quench of the insulator on the channel with PET-MAD, 10 runs (309 atoms): 656 to 1,966 s each on 16 vCPUs (AMD EPYC, Intel Xeon).", "r²SCAN relaxation of the stack in our DFT code, 10 runs (405 atoms): 210 to 506 s each on 16 vCPUs (Intel Xeon)."]}